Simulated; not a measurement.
{"formula": "K2Pd(NO3)4", "space_group": "P2_1/c", "property": "Bader charges", "method": {"name": "r²SCAN, with Bader's analysis of the density", "program": "our DFT code", "known_error": "In our tests on over 100 crystals, our DFT code's and VASP's mean charges of an element differed by 0.01 e in the median, and by about 0.3 e at most, in perchlorates, where our DFT code's match a calculation with all the electrons."}, "notes": ["Sites are numbered by element in the order of the structure's list, and are given only where an element's atoms differ by 0.05 e or more.", "A Bader charge is not an oxidation state: in a salt it's usually smaller, and in an alloy it also counts how the atoms share the space.", "Our own script averages the atoms' charges, and gives any maximum of the density on a bond between two like atoms of a non-metal or metalloid to those atoms.", "The remaining notes are on the crystal's structure and ground state.", "In our tests on compounds of Rh, Ir, Pd, Pt or Au with oxygen or a halogen, the gap in r²SCAN was typically 30 to 50% narrower than HSE06's, which may itself be too wide."], "values": {"mean_charges_e": {"K": 0.91, "Pd": 1.02, "N": 0.89, "O": -0.53}, "charges_of_unlike_sites_e": {"O1": -0.52, "O2": -0.57, "O3": -0.51, "O4": -0.52, "O5": -0.5, "O6": -0.57, "O7": -0.53, "O8": -0.56, "O9": -0.53, "O10": -0.52, "O11": -0.51, "O12": -0.57}, "mean_basin_volumes_Å3": {"K": 19.9, "Pd": 18.4, "N": 5.9, "O": 15.6}}, "structure": {"cell": {"a": 7.904, "b": 15.42, "c": 9.651, "beta": 90.71}, "sites": [["K", "4e", 0.2324, 0.1608, 0.4883], ["K", "4e", 0.2543, 0.5946, 0.4494], ["Pd", "4e", 0.2631, 0.6228, 0.8165], ["N", "4e", 0.0576, 0.0441, 0.7469], ["N", "4e", 0.0995, 0.7278, 0.199], ["N", "4e", 0.4267, 0.1949, 0.7884], ["N", "4e", 0.4243, 0.0384, 0.2561], ["O", "4e", 0.0182, 0.5206, 0.6493], ["O", "4e", 0.0214, 0.5902, 0.848], ["O", "4e", 0.0462, 0.6528, 0.2035], ["O", "4e", 0.069, 0.7214, 0.6041], ["O", "4e", 0.2064, 0.0274, 0.7238], ["O", "4e", 0.1939, 0.748, 0.8045], ["O", "4e", 0.2795, 0.22, 0.7732], ["O", "4e", 0.3346, 0.0009, 0.3525], ["O", "4e", 0.4473, 0.001, 0.1454], ["O", "4e", 0.4921, 0.7011, 0.603], ["O", "4e", 0.4804, 0.1107, 0.2838], ["O", "4e", 0.4944, 0.1601, 0.6789]], "relaxed_in": "r²SCAN", "starting_structure": "a measured one from the Crystallography Open Database"}, "ground_state": {"method": "r²SCAN", "program": "our DFT code", "energy_above_hull_meV_per_atom": 0, "magnetic_order": "none"}, "notes_on_the_results": {"notes": ["The basins leave out 9% of the cell, where the density is under 0.001 electrons per bohr³."]}, "run_times": {"this_property": ["Our DFT code, r²SCAN single point with Bader charges (76 atoms, 36 k-points): 47 s on 16 vCPUs (AMD EPYC)."]}}